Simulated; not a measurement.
{"step": "AlH(CH3)2* → AlH(CH3)* + CH3*", "covered_by": "PF3*, 3 in the cell, or 3.0 a nm²", "face": "RhAl(110)", "about": "Part of a network of reactions for the thermal atomic layer deposition of RhAl on itself. The slab was cut from the crystal at rev-vdW-DF2's lattice (a = 2.990 Å), and is 6.4 Å thick, with its lowest 50% of atoms held and Al and Rh outermost. In rev-vdW-DF2 it had the lowest surface energy of 8 endings of 5 low-index faces that aren't polar, each in its smallest cell, at chemical potentials midway between those of the film's equilibria with its two neighbouring solids. In rev-vdW-DF2's tests of this slab with Cl, CO and an adatom, a finer k-mesh than the energies' moved an energy of adsorption by up to 0.04 eV (2.3%), a wider cell (where the site was the same) by 0.009 eV (0.5%), and more held layers by 0.06 eV (3.7%), where the percentages are of those energies' mean size.", "method": "Plane-wave PAW DFT in our DFT code. rev-vdW-DF2 made the structures and vibrations, from starts that learned potentials proposed, and r²SCAN+rVV10, optB88-vdW and RPBE are single points on those structures. optB88-vdW is close kin to rev-vdW-DF2, so their agreement shows little. RPBE has no dispersion, so it binds large fragments too weakly, to the slab and to each other. A star marks what is adsorbed. Energies are electronic, with no zero-point energy unless they say so. PET-MAD ran with D3 dispersion. The slab is Al32Rh32, with its lowest 32 atoms held, in a cell of 1.01 nm² by 25 Å, with a dipole correction. Its k-mesh is 2×2 shifted for structures and 3×3 for energies, which are extrapolated from a Gaussian smearing of 0.2 eV. Each energy had a search for lower electronic states. rev-vdW-DF2's also tested for a magnet, and the other methods have spin only where it found one. In a bond or a structure the slab's atoms are marked (s) and the layer's (l), and z is from the slab's highest atom under the layer alone. Atoms count as bonded within 1.22 times the sum of their covalent radii plus 0.1 Å, and hollows of different stacking aren't told apart. Wavenumbers are with the slab held still, so by the reduced mass the stretch of a bond to one of its atoms is too low, by up to about half where that atom is much the lighter. The layer is held still too, so the stretch of a heavy atom's bond to one of its light atoms can be several times too low. The layer's copies are spectators, and whatever the equation names is added to them. Every structure has that same count, which stay whole on the slab but are arranged anew, and its energy is taken against the layer alone, as its own search arranged it, which needn't be the lowest way. What is added can squeeze the spectators into the rest of a small cell, which can cost more than on a wide face at this coverage. Only a metal atom that is added, bare or in a complex, may bond to spectators, and not if one of its ligands is their like. Any other bond to one counts as another species, and so as another step. Whether such a layer would form, or last at a process's temperature, isn't tested here. Each reactant and product is at its lowest found, in a cell of its own with the whole layer. But AlH(CH3)2* was sought by landing the free molecule, so a lower form may lie behind a barrier. A path may pass through such a form, and the values still count from the given one.", "the_layer_alone_in_rev-vdW-DF2": {"copies_by_their_bonds": {"P to 1 Rh": 3}}, "search": "The learned potential PET-MAD began 18 scans and 40 guesses with the bonds half made, tried tops in 64 further arrangements of the spectators, and refined the lowest. DFT tried 3 of its lowest paths, and a lower one may exist. Moves between sites, of the spectators too, are taken to be faster than the step.", "known_errors": ["Against 15 barriers of small molecules on Ru, Rh, Ir and NiAl, derived from measurements (three are those of functionals that match molecular beams, one of them RPBE), the mean absolute error was 0.41 eV (46% of the mean size) in rev-vdW-DF2, 0.50 (55%) in r²SCAN+rVV10, 0.35 (39%) in optB88-vdW and 0.16 (18%) in RPBE. On average rev-vdW-DF2 put the 7 from the gas 0.56 eV (77%) too low, the 5 splittings on the surface 0.29 eV (31%) too low and the 3 recombinations 0.28 eV (22%) too high. In rev-vdW-DF2, 29 differences between them of over 0.2 eV (0.87 on average) were 58% off, and 86% had the right sign. So rev-vdW-DF2 missed our pass mark (0.2 eV and 25%, with differences under 50% off and 85% right in sign). RPBE met it. Trends between faces are barely tested. No measured case had a halogen, a precursor or a large ligand, or was on Mo or a silicide.", "In all 26 whole reactions that were checked against tabulated enthalpies (of metal halides, carbonyls and RuO₄), all four methods put the way from the gaseous precursor to the film too far uphill, by a mean 1.6 to 1.9 eV a molecule (47% to 57% of the mean size). Their spread doesn't show this error, and how it's shared among the steps is unknown.", "That check is of clean faces. Among spectators only two values were checked, water's binding among O on Ru and CO's barrier to burning among O on Rh (with 0.44 of a layer, against the measured 0.5), and the mean absolute error was 0.18 eV (20% of the mean size) in rev-vdW-DF2, 0.33 (37%) in r²SCAN+rVV10, 0.18 (21%) in optB88-vdW and 0.27 (30%) in RPBE. These are too few for a pass.", "A lower arrangement may exist. A fragment that is no step's reactant has seldom had such a start.", "Of 161 random states and tops on covered faces, a search twice as long from another seed found one lower by over 0.1 eV for 29 (18%), by 1.12 eV at most, and only a higher one for 25. It found one for 1 of the 2 that had none.", "In 14 random cases with no spin in the narrower cells, VASP's r²SCAN+rVV10 gave the saddles' heights over their two ends within 0.008 eV of this program's on average (1.0% of their mean size), and 0.04 eV at worst."], "outcome": "The top is a saddle that was converged on DFT's forces, with a negative curvature along its mode. DFT relaxations from its two sides gave the structures before and after it. Those could stop at 0.05 eV/Å, so either may be a shelf and no true minimum.", "top_above_the_reactants_eV": {"covered": {"rev-vdW-DF2": 0.27, "r²SCAN+rVV10": 0.16, "optB88-vdW": 0.32, "RPBE": 0.47, "range": "0.31 eV, 102% of their mean size (0.16 eV without RPBE)"}}, "top_above_the_free_molecule_eV": {"covered": {"rev-vdW-DF2": -1.91, "r²SCAN+rVV10": -2.36, "optB88-vdW": -1.85, "RPBE": -0.61, "range": "1.75 eV, 104% of their mean size (0.51 eV without RPBE)", "signs": "agree"}}, "top_above_the_products_eV": {"covered": {"rev-vdW-DF2": 0.67, "r²SCAN+rVV10": 0.67, "optB88-vdW": 0.6, "RPBE": 0.82, "range": "0.22 eV, 32% of their mean size (0.07 eV without RPBE)"}}, "reaction_energy_eV": {"covered": {"rev-vdW-DF2": -0.4, "r²SCAN+rVV10": -0.51, "optB88-vdW": -0.28, "RPBE": -0.35, "range": "0.23 eV, 60% of their mean size (0.23 eV without RPBE)", "signs": "agree"}, "clean": {"rev-vdW-DF2": -0.19, "r²SCAN+rVV10": -0.35, "optB88-vdW": -0.06, "RPBE": -0.05}}, "entrance": "PET-MAD pressed the molecule through the layer onto the slab and lifted it off in several ways, and DFT relaxed only the highest point of the lowest one or two, with the height of its centre held and springs that keep its bonds from stretching far, which can raise it. A point whose layer then moved by over 0.8 Å is passed over, so the easiest way in may be lower. It lay 5.4 Å from the slab, and at -0.18 eV against the free molecule in rev-vdW-DF2. So no clear barrier over the gas was seen, but the potential may hide one further in. The layer moved by up to 0.5 Å in that relaxation, so a point further in may lie higher.", "rates": {"about": "By transition-state theory, at kT/h over the highest in free energy of the top and the two sides, with no tunnelling, diffusion or count of equivalent paths. Where two fragments meet, a constant is per site, and is to be multiplied by both coverages. The adsorbate's atoms vibrate harmonically on a rigid slab, with imaginary modes and those under 50 cm⁻¹ raised to that, which understates the entropy of what is loosely bound. They leave out the layer's own vibrations and the entropy of its arrangements.", "°C": [200, 300, 400], "forward": {"rev-vdW-DF2_zero_point_change_to_the_top_eV": -0.01, "rev-vdW-DF2_prefactor_over_the_top_at_300_°C_per_s": "3.6e+12", "log10_rate_constant_per_s": {"rev-vdW-DF2": [9.8, 10.3, 10.7], "r²SCAN+rVV10": [11.0, 11.3, 11.5], "optB88-vdW": [9.3, 9.9, 10.3], "RPBE": [7.7, 8.5, 9.2], "range": [3.3, 2.8, 2.3], "range_without_RPBE": [1.7, 1.4, 1.2]}}, "backward": {"rev-vdW-DF2_zero_point_change_to_the_top_eV": 0.02, "rev-vdW-DF2_prefactor_over_the_top_at_300_°C_per_s": "9.6e+11", "log10_rate_constant_per_s": {"rev-vdW-DF2": [4.7, 5.9, 6.8], "r²SCAN+rVV10": [4.7, 5.9, 6.8], "optB88-vdW": [5.4, 6.5, 7.3], "RPBE": [3.0, 4.6, 5.7], "range": [2.4, 1.9, 1.6], "range_without_RPBE": [0.7, 0.6, 0.5]}}, "from_the_gas": {"about": "Of an ideal gas that is trapped at every collision, and then either leaves or takes this step, on 15 sites a nm². It assumes a free way to where the path begins, which may be a ready hole in the layer, so the real chance may be orders of magnitude lower.", "collisions_per_site_and_s_at_10_Pa": [11000.0, 9600.0, 8900.0], "log10_chance_per_collision_if_the_way_in_is_free": {"rev-vdW-DF2": [0.0, 0.0, 0.0], "r²SCAN+rVV10": [0.0, 0.0, 0.0], "optB88-vdW": [0.0, 0.0, 0.0], "RPBE": [-0.2, -0.9, -1.4], "range": [0.2, 0.9, 1.4], "range_without_RPBE": [0.0, 0.0, 0.0]}}}, "in_rev-vdW-DF2": {"apart": {"AlH(CH3)2*": "Al to 2 Al and 2 Rh; H to 1 Rh", "AlH(CH3)*": "Al to 2 Al and 2 Rh; H to 1 Rh", "CH3*": "C to 1 Al and 1 Rh"}, "along_the_path": {"before": {"eV_against_the_top_on_the_structures_mesh": -0.11, "parting_Al1–C2_Å": 2.12, "bonded": "Al to 1 Al and 2 Rh; C to 1 Al; H to 1 Rh"}, "top": {"eV_against_the_top_on_the_structures_mesh": 0.0, "parting_Al1–C2_Å": 2.64, "bonded": "Al to 2 Al and 2 Rh; C to 1 Al; H to 1 Rh"}, "after": {"eV_against_the_top_on_the_structures_mesh": -0.14, "parting_Al1–C2_Å": 3.43, "bonded": "Al to 2 Al and 2 Rh; C to 1 Al and 1 Rh; H to 1 Rh"}}, "at_the_top": {"bonds_to_the_slab_Å": {"Al1–Rh(s)": [2.42, 2.63], "Al1–Al(s)": [2.76, 3.06], "C2–Al(s)": [2.1], "H10–Rh(s)": [1.66]}, "own_bonds_Å": {"Al1–C6": 1.95, "Al1–H10": 1.91}, "bader_charge_e": 0.28, "bader_charges_e": {"Al1": 1.99, "C2": -0.73, "C6": -0.72}, "work_function_eV": {"the_layer_alone": 5.28, "with_it": 4.98}, "wavenumbers_cm-1": "101i 84 98 132 145 171 198 245 259 277 383 498 610 646 654 665 905 1166 1179 1370 1390 1395 1403 1695 2893 2941 2943 2997 3016 3034", "to_the_nearest_spectators_Å": ["H10–F(l) 2.63", "H4–F(l) 2.65", "Al1–F(l) 3.53"], "structure_Å": "Al1 0.00 0.00 1.89; C2 2.25 -1.37 2.10; H3 2.38 -0.44 2.68; H4 1.54 -2.03 2.62; H5 3.23 -1.87 2.18; C6 -0.21 0.07 3.83; H7 -0.36 -0.93 4.25; H8 0.68 0.52 4.31; H9 -1.08 0.69 4.11; H10 1.05 1.56 1.57; Al(s) 1.81 -1.02 0.08; Al(s) -1.73 1.50 -0.14; Rh(s) 0.87 1.51 -0.08; Rh(s) -0.83 -0.89 -0.19; F(l) 2.70 2.92 3.09; F(l) 2.37 -4.55 2.72; F(l) -3.33 0.47 2.96"}}, "notes": ["The clean face's top is no saddle."], "notes_on_the_results": {"doubts": ["AlH(CH3)2* on the clean face is 0.44 eV higher in rev-vdW-DF2 in the lowest pose found with no bond past the usual limit.", "AlH(CH3)* on the clean face is 0.62 eV higher in rev-vdW-DF2 in the lowest pose found with no bond past the usual limit."]}, "run_times": ["a search for a fragment's layers with the learned potential PET-MAD (96 atoms): 1,509 s on 16 vCPUs (AMD EPYC).", "anneals by molecular dynamics, and relaxations with a learned potential, and not DFT (76 atoms): 101 s on one shared H100.", "relaxations with a learned potential, and not DFT (76 atoms): 2 s on one shared H100.", "rev-vdW-DF2 relaxation of a slab in our DFT code, 5 runs (76 atoms): 58 to 101 s each on 16 vCPUs (AMD EPYC, Intel Xeon).", "rev-vdW-DF2 single point on a slab in our DFT code, with a search for lower electronic states, 4 runs (76 to 86 atoms): 16 to 454 s each on 16 vCPUs (AMD EPYC, Intel Xeon).", "a search for a fragment's poses with the learned potential PET-MAD (74 atoms): 1,242 s on 16 vCPUs (Intel Xeon).", "a search for a step's saddles with the learned potential PET-MAD, 2 runs (74 to 86 atoms): 701 to 954 s each on 16 vCPUs (AMD EPYC).", "a search for a fragment's poses among spectators with the learned potential PET-MAD (86 atoms): 658 s on 16 vCPUs (Intel Xeon).", "rev-vdW-DF2 search for a saddle and its ends in our DFT code, with the learned potential PET-MAD choosing the steps (86 atoms): 846 s on 16 vCPUs (AMD EPYC).", "r²SCAN+rVV10 single point on a slab in our DFT code, with a search for lower electronic states, 2 runs (76 to 86 atoms): 105 to 276 s each on 16 vCPUs (AMD EPYC, Intel Xeon).", "optB88-vdW single point on a slab in our DFT code, with a search for lower electronic states, 2 runs (76 to 86 atoms): 33 to 34 s each on 16 vCPUs (AMD EPYC).", "RPBE single point on a slab in our DFT code, with a search for lower electronic states, 2 runs (76 to 86 atoms): 22 to 27 s each on 16 vCPUs (AMD EPYC).", "rev-vdW-DF2 force constants of an adsorbate by finite differences in our DFT code, 2 runs (86 atoms): 356 to 858 s each on 16 vCPUs (AMD EPYC, Intel Xeon)."]}